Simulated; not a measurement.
{"formula": "Ba4CrPa3O12", "space_group": "Im-3m", "property": "phonon spectrum", "method": {"name": "harmonic phonons by finite displacements in r²SCAN", "program": "Our DFT code for the forces and phonopy 4.13 for the interpolation, with our own scripts for the force constants and sums", "known_error": "In our tests of r²SCAN, 11 of 136 crystals with a measured structure had an imaginary mode, and in 7 crystals whose lowest mode was at 20i to 73i cm⁻¹, VASP's lay within 9 cm⁻¹ of it."}, "notes": ["The force constants are from frozen waves at 3 distinct wavevectors, on a superlattice that is at least 15 Å across.", "The electrons are smeared by 0.15 eV, which weakens any anomaly that comes from the Fermi surface.", "The zone's boundary is listed only where a wave doubles the cell.", "The forces are those of its calculated ferrimagnetic order at 0 K.", "The k-points can move a metal's low modes far: in our tests a denser mesh raised one by half in one metal, and made a large imaginary one real in another.", "The dispersion's lines are in the reciprocal axes of the conventional cell, and run from Γ up to the wave that doubles the primitive cell. A point with * is interpolated, which is least sure for the lowest branches, and can make a real mode imaginary.", "A negative frequency is an imaginary one.", "The vibrations are calculated without spin–orbit coupling, which can shift them with such heavy atoms.", "The remaining notes are on the crystal's structure and ground state.", "Few compounds of Pa have been made, so a missing competing phase is likelier than usual.", "A partly filled 5f shell has several states in r²SCAN, and a calculation can end in one that is up to 0.1 eV per atom above the lowest, with another gap and another ranking of the magnetic orders.", "Without a U, r²SCAN can turn an insulating oxide or halide with moments into a metal.", "r²SCAN can give a metal moments that are too large, or that the real one lacks, and can choose the wrong order.", "r²SCAN puts the magnetic metals Cr, Fe and Co too low in energy beside many of their compounds, so this crystal's energy above the hull may be too high."], "caution": "Some of these results are doubtful; see the notes after them.", "structure": {"cell": {"a": 8.696}, "sites": [["Ba", "8c", 0.25, 0.25, 0.25], ["Cr", "2a", 0, 0, 0], ["Pa", "6b", 0, 0.5, 0.5], ["O", "12d", 0.25, 0, 0.5], ["O", "12e", 0.2408, 0, 0]], "relaxed_in": "r²SCAN", "starting_structure": "a calculated one from the Alexandria database"}, "values": {"has_imaginary_modes": true, "most_imaginary_frequency_cm-1": -135, "most_imaginary_at": "H", "highest_frequency_cm-1": 606, "optical_frequencies_at_gamma_cm-1": [-122, -122, -122, -27, -27, -27, -27, 59, 59, 59, 64, 64, 64, 77, 77, 100, 100, 100, 132, 132, 132, 149, 149, 149, 179, 179, 179, 194, 194, 194, 195, 195, 195, 206, 206, 206, 264, 264, 264, 307, 307, 307, 346, 346, 346, 402, 402, 402, 405, 405, 511, 556, 556, 556, 570, 570, 606], "frequencies_at_zone_boundary_cm-1": {"H": [-135, -135, -135, -23, -23, -23, 73, 73, 73, 76, 76, 76, 76, 76, 76, 78, 78, 78, 85, 114, 114, 140, 140, 140, 160, 160, 160, 172, 172, 172, 186, 186, 186, 196, 196, 196, 227, 227, 227, 245, 245, 245, 314, 314, 314, 325, 325, 325, 405, 405, 416, 416, 416, 533, 533, 556, 556, 556, 570, 599], "N": [-90, -87, -69, -25, -17, 25, 28, 34, 39, 42, 52, 61, 63, 71, 78, 79, 83, 84, 87, 93, 94, 98, 110, 118, 143, 151, 157, 158, 179, 180, 184, 185, 188, 194, 197, 206, 221, 235, 237, 259, 260, 276, 302, 307, 313, 321, 324, 335, 403, 407, 409, 410, 416, 525, 534, 553, 556, 568, 577, 595]}, "dispersion_cm-1": {"(ζ, 0, 0)": {"ζ = 0": [-122, -122, -122, -27, -27, -27, -27, 0, 0, 0, 59, 59, 59, 64, 64, 64, 77, 77, 100, 100, 100, 132, 132, 132, 149, 149, 149, 179, 179, 179, 194, 194, 194, 195, 195, 195, 206, 206, 206, 264, 264, 264, 307, 307, 307, 346, 346, 346, 402, 402, 402, 405, 405, 511, 556, 556, 556, 569, 569, 606], "ζ = 1/2*": [-128, -90, -90, -29, -18, -18, 30, 30, 51, 52, 52, 74, 74, 75, 78, 82, 83, 84, 84, 94, 94, 102, 124, 131, 145, 145, 168, 172, 176, 176, 186, 186, 190, 200, 201, 204, 204, 225, 225, 250, 267, 267, 309, 309, 310, 330, 330, 330, 405, 408, 408, 411, 411, 520, 541, 556, 556, 563, 576, 598], "ζ = 1": [-135, -135, -135, -23, -23, -23, 73, 73, 73, 76, 76, 76, 76, 76, 76, 78, 78, 78, 85, 114, 114, 140, 140, 140, 160, 160, 160, 172, 172, 172, 186, 186, 186, 196, 196, 196, 227, 227, 227, 245, 245, 245, 314, 314, 314, 325, 325, 325, 405, 405, 416, 416, 416, 533, 533, 556, 556, 556, 570, 599]}, "(ζ, ζ, 0)": {"ζ = 0": [-122, -122, -122, -27, -27, -27, -27, 0, 0, 0, 59, 59, 59, 64, 64, 64, 77, 77, 100, 100, 100, 132, 132, 132, 149, 149, 149, 179, 179, 179, 194, 194, 194, 195, 195, 195, 206, 206, 206, 264, 264, 264, 307, 307, 307, 346, 346, 346, 402, 402, 402, 405, 405, 511, 556, 556, 556, 569, 569, 606], "ζ = 1/4*": [-113, -111, -100, -29, -22, 7, 19, 36, 41, 52, 64, 64, 65, 67, 75, 75, 77, 89, 92, 105, 106, 112, 118, 119, 119, 148, 151, 175, 179, 179, 183, 187, 194, 199, 199, 210, 213, 217, 217, 262, 262, 269, 307, 307, 308, 333, 335, 341, 402, 406, 407, 407, 410, 516, 546, 554, 556, 569, 574, 600], "ζ = 1/2": [-90, -87, -69, -25, -17, 25, 28, 34, 39, 42, 52, 61, 63, 71, 78, 79, 83, 84, 87, 93, 94, 98, 110, 118, 143, 151, 157, 158, 179, 180, 184, 185, 188, 194, 197, 206, 221, 235, 237, 259, 260, 276, 302, 307, 313, 321, 324, 335, 403, 407, 409, 410, 416, 525, 534, 553, 556, 568, 577, 595]}, "(ζ, ζ, ζ)": {"ζ = 0": [-122, -122, -122, -27, -27, -27, -27, 0, 0, 0, 59, 59, 59, 64, 64, 64, 77, 77, 100, 100, 100, 132, 132, 132, 149, 149, 149, 179, 179, 179, 194, 194, 194, 195, 195, 195, 206, 206, 206, 264, 264, 264, 307, 307, 307, 346, 346, 346, 402, 402, 402, 405, 405, 511, 556, 556, 556, 569, 569, 606], "ζ = 1/2*": [-69, -69, -66, 23, 23, 23, 26, 40, 40, 40, 52, 52, 52, 61, 61, 85, 85, 85, 88, 88, 88, 120, 120, 120, 122, 135, 135, 164, 164, 164, 194, 194, 194, 209, 209, 209, 220, 220, 260, 268, 268, 268, 302, 302, 302, 324, 324, 324, 409, 409, 411, 411, 411, 534, 534, 534, 570, 570, 570, 592], "ζ = 1": [-135, -135, -135, -23, -23, -23, 73, 73, 73, 76, 76, 76, 76, 76, 76, 78, 78, 78, 85, 114, 114, 140, 140, 140, 160, 160, 160, 172, 172, 172, 186, 186, 186, 196, 196, 196, 227, 227, 227, 245, 245, 245, 314, 314, 314, 325, 325, 325, 405, 405, 416, 416, 416, 533, 533, 556, 556, 556, 570, 599]}}, "density_of_states": {"bin_width_cm-1": 40, "percent_of_modes": [3, 15, 12, 7, 11, 8, 5, 5, 5, 0, 8, 0, 0, 6, 5, 0], "percent_imaginary": 9.1}, "mean_frequency_cm-1": null, "zero_point_energy_meV_per_atom": null, "vibrational_entropy_J_per_K_mol_atoms": null, "isochoric_heat_capacity_J_per_K_mol_atoms": null}, "ground_state": {"method": "r²SCAN", "program": "our DFT code", "energy_above_hull_meV_per_atom": 133, "magnetic_order": "ferrimagnetic", "kind_of_order_is_decided_in_this_method": false}, "notes_on_the_results": {"notes": ["The imaginary modes weren't calculated again with more k-points, although too few can make one where the bands are steep.", "There are imaginary modes at 3 of the 3 wavevectors that were calculated. The lowest calculated mode is 135i cm⁻¹ at H. It has 100% of its kinetic energy on O. O moves furthest. So in r²SCAN the crystal would distort at 0 K, but that functional can invent such a mode in a magnetic metal. In our test it gave a stable ferromagnet (hcp Co) a mode of about 250i cm⁻¹ in two codes, where PBEsol has a real one at 266 cm⁻¹.", "The sums over the modes don't count as values, since they need every mode to be real. With every imaginary mode, which is 9.1% of all, taken as a real one of the same size, the sums over the zone give a mean frequency of 220 cm⁻¹, a zero-point energy of 41.0 meV per atom, and at 298 K an entropy of 33.4 and a heat capacity of 22.0 J/(K·mol of atoms). The lowest gap in the spectrum runs from 276 to 301 cm⁻¹.", "It's calculated as a metal, without LO–TO splitting, so if the real crystal has a gap, the top of each band of modes may be too low.", "The remaining notes are on the crystal's structure and ground state.", "The ground state's moments on protactinium are the spins alone, without the orbital moments that spin–orbit coupling brings. The real moments on protactinium, and their order, may be quite different, or they may vanish.", "The magnetic order is undecided, since the lowest states are too close to rank with confidence.", "The ground state's Fermi level lies about 0.2 eV above a gap of about 2.5 eV, with 2 electrons between them for every 20 atoms. r²SCAN puts the filled 5f levels of protactinium too high and the empty ones too low, which can close a gap, and then makes its magnetic order unreliable."]}, "run_times": {"this_property": ["Our DFT code, r²SCAN single point, 20 runs (spin-polarised): from 44 s (20 atoms, 6×6×6 k-mesh) to 25 min (40 atoms, 108 k-points) on 16 vCPUs, summing to 4.7 h.", "phonopy, phonon spectrum and thermal properties from given force constants (20 atoms): 3 s on 4 vCPUs (AMD EPYC).", "phonopy, phonon density of states from given force constants (20 atoms): 2 s on 4 vCPUs (AMD EPYC).", "phonopy, phonon dispersion from given force constants (20 atoms): 2 s on 4 vCPUs (AMD EPYC).", "Together these used 75 vCPU-hours."]}}